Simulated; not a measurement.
{"formula": "Ge2Sb2Te5", "space_group": "P-3m1", "property": "Mössbauer parameters", "of": {"nucleus": "121Sb"}, "method": {"name": "r²SCAN+rVV10", "program": "dft", "known_error": "In our tests its isomer shifts missed 16 measured ones by 0.5 mm/s on average, and its quadrupole couplings missed 83 measured ones of various elements, three of them Sb's, by 10% in the median."}, "notes": ["The parameters are for atoms at rest. The coupling is eQVzz, for a tabulated quadrupole moment Q of −543 mb (Stone, IAEA, INDC(NDS)-0833, 2021).", "The isomer shift is against InSb, from the density at the nucleus by a straight line that is fitted to measured shifts. In our tests that line put InSb itself at +0.47 mm/s, and not at zero. How well it ranks similar crystals hasn't been tested.", "Spin–orbit coupling is left out, which can move the gradients at and beside Sb and Te. In our tests it moved some heavy elements' by next to nothing, and Bi's in Bi₂Se₃ by over half."], "caution": "Some of these results are doubtful; see the notes after them.", "structure": {"cell": {"a": 4.212, "c": 17.708}, "sites": [["Ge", "2c", 0, 0, 0.3343], ["Sb", "2d", "1/3", "2/3", 0.1138], ["Te", "1a", 0, 0, 0], ["Te", "2d", "1/3", "2/3", 0.4136], ["Te", "2d", "1/3", "2/3", 0.7877]], "relaxed_in": "r²SCAN+rVV10", "starting_structure": "a calculated one from the Materials Project"}, "values": {"sites": {"Sb": {"isomer_shift_mm_per_s": -5.85, "quadrupole_coupling_mm_per_s": -1.25, "Vzz_1e21_V_per_m2": 2.86, "asymmetry": 0, "Vzz_axis": "along c"}}}, "ground_state": {"method": "r²SCAN+rVV10", "program": "dft", "energy_above_hull_meV_per_atom": 29, "magnetic_order": "none"}, "notes_on_the_results": {"notes": ["At Sb, a coarser mesh of k-points changes the quadrupole coupling by 0.08 mm/s.", "By Löwdin's projections, Sb's valence shell holds 1.92 s and 2.82 p electrons, of which the p orbital along the axis of Vzz holds 0.92 electrons, and the two across it 0.95 each on average. These counts move charge from anions to cations, so they compare only between sites with like neighbours, and to about 0.03 electron. So small an imbalance says little about the gradient. In a few test crystals an s electron was worth about −19 mm/s of shift, and a p electron +1.", "The remaining notes are on the crystal's structure and ground state.", "Another structure of this formula, one from the Materials Project in space group P-3m1 too but with its atoms arranged differently, lies 5 meV per atom below the crystal.", "The ground state's bands, in r²SCAN+rVV10, touch or overlap only slightly, and that functional can close a real gap.", "Spin–orbit coupling takes the ground state's density of states at the Fermi level from 0.06 to 0.03 per eV per atom."]}, "run_times": {"this_property": ["r²SCAN+rVV10 single point with electric field gradients, 2 runs (9 atoms): 21 s (900 k-points) and 28 s (1,815 k-points) on 16 vCPUs.", "r²SCAN+rVV10 single point (9 atoms, 441 k-points): 22 s on 16 vCPUs (AMD EPYC).", "Together these used 19 vCPU-minutes."]}}